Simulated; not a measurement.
{"property": "capture of carriers at a defect's level", "host": "crystalline InGaZnO₄, with Ga and Zn ordered in rows", "formula": "InGaZnO4", "space_group": "P2/m", "defect": "Sn on a site of Ga next to a vacancy of In", "symbol": "Sn_Ga–v_In", "level": "(-1/-2)", "lies_on": "site 2 of In's 2 kinds (6 O at a mean 2.19 Å in the crystal)", "series": ["Capture at the levels of Sn_Ga–v_In in crystalline InGaZnO₄, with Ga and Zn ordered in rows", "Capture at the (-1/-2) level of Sn_Ga in crystalline InGaZnO₄, with Ga and Zn ordered in rows, alone and with a neighbouring defect", "Capture at the (-1/-2) level of v_In in crystalline InGaZnO₄, with Ga and Zn ordered in rows, alone and with a neighbouring defect"], "method": "Every value is calculated by DFT, and not measured, in our plane-wave PAW DFT code. Each is under its method's name: the screened hybrid HSE06; DD-r²SCAN, which is r²SCAN with a share of 1/ε∞ = 0.247 of unscreened exact exchange; the middle-range hybrid HISS; or plain r²SCAN, whose gap is too narrow. The cell has 168 sites, on r²SCAN's lattice, with one mean-value k-point and smooth cutoffs centred on 510 eV (HSE06 and HISS) and 540 eV (DD-r²SCAN and r²SCAN). Each charge's start came from a search of many sites, shapes and spins in r²SCAN and HSE06, on an earlier build. HSE06 relaxed those starts. To find two states that a downhill path joins, one charge's structure is then given the other charge and relaxed. Each method relaxed both states at those spins, and followed each along the line through the minima, with closed shells kept unpolarised. Lower electronic states were searched for at both minima's structures, and not at the other points. The points take a looser SCF tolerance than the default, which moved a test's energy by under 0.2 meV. Where the carrier leaves its orbital on the defect, the difference of the two curves is extended as a straight line. Levels have Kumagai and Oba's correction (Phys. Rev. B 89, 195205), and count from that method's own band edges. The ions beyond the cell are added, as a second vibration that a point charge displaces, to the relaxation energies, Huang–Rhys factors, light, barriers and cross-sections. Cross-sections follow Alkauskas, Yan and Van de Walle (Phys. Rev. B 90, 075202), on each method's anharmonic curves. All take HSE06's electron–phonon coupling with the bands within 26 meV of the edge, uncorrected for the cell's charge, and a point charge's Sommerfeld factor at HSE06's harmonic mean mass. That analysis is by our own code. There is no spin–orbit coupling, dispersion term, vibrational entropy or narrowing of the gap by vibrations.", "lab_check": {"result": "This kind missed most of the marks that were set before it was compared with measurements. Only its levels passed. The figures are HSE06's, mostly for Si, Ge and GaN, and no gate oxide or silicon nitride was checked.", "levels": "Passed in HSE06 and DD-r²SCAN, and missed in the other two. 55 of 57 were found, and missed by 0.13 eV on average (10% of the gap), and by up to 0.67. DD-r²SCAN's missed by 0.13, HISS's by 0.18 and r²SCAN's by 0.28. Differences within a host missed by 0.14 eV, which is 90% of their mean size, though those over 0.2 eV had the right sign in 93% of pairs. The only three in oxides (Ga₂O₃ and ZnO) were all about 0.4 eV too shallow (34 to 71% of their depth). HSE06's gaps of GaN and AlN are 8% too narrow, and the other hybrids' 5 to 16% too wide. Oxides' gaps may be further off.", "relaxation_energies": "Missed. 20 were too large by 0.17 eV on average (53% of the measured mean), as an offset and not a factor, and the other hybrids' were larger still. In GaN about 0.07 eV of that comes from how the measured ones are defined. Changes within a host were good to 28%, and those over 0.1 eV had the right sign in 96% of pairs. Ten phonon energies were 37% too low, largely as they leave out the ions beyond the cell.", "light": "Missed. All 16 energies were too low, by 0.45 eV on average (17%; DD-r²SCAN's missed by 12% and HISS's by 11%) and by up to 1.3 in ZnO, though changes over 0.2 eV within a host all had the right sign. Ten widths in GaN were within 11% on average, but their order was unreliable.", "cross_sections": "Missed badly. 30 of 44 got a value. The 16 that release under three times their relaxation energy were off by a median factor of 10, and by up to 10⁵. The other 14 were off by a median factor of about 6,000, and by up to 10¹⁰ or more, nearly all too low, as were all 7 at attractive centres.", "barriers": "Missed. The cross-sections' own had a value for only 11, which missed by 0.02 eV on average, or as much as their size. Of the 16 classical barriers on the curves, 8 were under 0.1 eV, and the rest were 0.12 to 2.3 eV. So a high barrier or a small cross-section here doesn't show that the real capture is slow."}, "known_error": "A random sample, of 69 levels of 25 defects, was repeated in HSE06 in a cell about twice as large, at one k-point. In gaps over 2 eV the levels moved by 0.3% of the gap on average, the relaxation energies by 1.5% of their mean and the barriers by 5% of theirs. In narrower gaps those were 1.3%, 7% and 27%, the last mostly in a few cases. Cross-sections typically moved under twofold, but at worst by over 10⁵ (in Ge). By the later, fuller set of those repeats, about one in nine distances between the minima, and one in seven Huang–Rhys factors, moved by 10% or more. Searching 26 crossings in all coordinates changed their barriers by about 20% of their mean, and lowered 5 by over 0.1 eV. In a small cell, VASP's HSE06 repeated 172 sums of the two relaxation energies to 0.3% of their mean in the wider gaps, and to 0.5% in the narrower. In one more it ended in another electronic state, and was 55% higher. A barrier that rests on an extended curve is rough. Searching 61 defects again, with three times the random moves, found a lower state at 7 of their 183 stable charges (4%).", "definitions": "Q is the mass-weighted distance along the straight line from the higher charge's minimum (x = 0) to the lower's (x = 1). A charge's relaxation energy is its energy at the other's structure above its own minimum. Its phonon energy is from the cell's curvature along Q about that minimum, and its Huang–Rhys factor counts the phonons in its relaxation. A barrier on the curves is the least classical energy at which the two states meet, with the carrier at its band's edge. Tunnelling or a crossing off the line can make a real activation energy far lower, and a repulsive centre's field adds to it. Marcus's is (released − λ)²/4λ, for the mean relaxation energy λ, where the two are within twofold. A capture is inverted if it releases more than the final charge's relaxation energy. Light's energies are vertical ones, between the level and that band's edge. They're given where they lie in the gap and both charges keep the carrier on the defect, and don't show that it glows. A width is at half height, for a Gaussian. It takes one vibration along the line for all those in the cell, and so is narrower than they would give wherever soft and stiff ones both take part. A cross-section is for direct capture by many phonons alone, into one final structure, and is the coefficient over √(3kT/m), with the density-of-states mass. It leaves out capture through excited or hydrogen-like states, other vibrations, Auger capture and light, so a real one can be far larger. The carrier is taken to be in its band, though many oxides trap holes by themselves. A host's atom between the sites, with an empty site beside it, has sometimes just swung aside by about 1 Å, with its bonds whole. A small v is a vacancy.", "notes_with_values_in_HSE06_unless_they_name_another_method": ["Some of these results are doubtful; see the notes after them."], "band_gap_eV": {"HSE06": 3.02, "DD-r²SCAN": 4.08, "HISS": 4.04, "r²SCAN": 1.79}, "level_above_valence_band_eV": {"HSE06": 1.22, "DD-r²SCAN": 1.9, "HISS": 1.81, "r²SCAN": 0.46}, "distance_between_the_minima_u½Å": {"HSE06": 2.92, "DD-r²SCAN": 3.03, "HISS": 3.13, "r²SCAN": 1.1}, "longest_move_of_an_atom_Å": {"HSE06": 0.18, "DD-r²SCAN": 0.19, "HISS": 0.2, "r²SCAN": 0.06}, "part_of_each_relaxation_energy_from_ions_beyond_the_cell_eV": 0.26, "states": [{"charge": -1, "net_spin_μB": 1, "structure_in_HSE06": "One Sn lies on a 5-fold site of Ga, with 5 O at 1.95 to 2.14 Å. A 6-fold site of In is empty, 3.58 Å from the Sn.", "relaxation_is_a_rough_one_from_an_extended_curve_in": "HSE06", "relaxation_energy_eV": {"HSE06": 1.02, "DD-r²SCAN": 1.17, "HISS": 1.27, "r²SCAN": 0.35}, "phonon_energy_meV": {"HSE06": 27, "DD-r²SCAN": 28, "HISS": 28, "r²SCAN": 26}, "Huang_Rhys_factor": {"HSE06": 32.0, "DD-r²SCAN": 36.0, "HISS": 39.0, "r²SCAN": 7.0}}, {"charge": -2, "net_spin_μB": 0, "structure_in_HSE06": "One Sn lies on a 5-fold site of Ga, with 5 O at 1.94 to 2.14 Å. A 6-fold site of In is empty, 3.60 Å from the Sn.", "relaxation_energy_eV": {"HSE06": 1.21, "DD-r²SCAN": 1.29, "HISS": 1.37, "r²SCAN": 0.4}, "phonon_energy_meV": {"HSE06": 33, "DD-r²SCAN": 33, "HISS": 33, "r²SCAN": 32}, "Huang_Rhys_factor": {"HSE06": 33.0, "DD-r²SCAN": 35.0, "HISS": 37.0, "r²SCAN": 8.3}}], "electron_capture": {"reaction": "Sn_Ga–v_In(-1) + e⁻ → Sn_Ga–v_In(-2)", "centre": "repulsive", "energy_released_eV": {"HSE06": 1.8, "DD-r²SCAN": 2.18, "HISS": 2.23, "r²SCAN": 1.34}, "barrier_on_the_curves_eV": {"HSE06": 0.07}, "Marcus's_barrier_eV": {"HSE06": 0.1, "DD-r²SCAN": 0.18, "HISS": 0.16, "r²SCAN": 0.61}, "emitted_light_eV": {"HSE06": 0.59, "DD-r²SCAN": 0.89, "HISS": 0.86, "r²SCAN": 0.93}, "its_width_at_0_K_eV": {"DD-r²SCAN": 0.52, "HISS": 0.53, "r²SCAN": 0.36}, "absorbed_light_that_frees_the_carrier_eV": {"DD-r²SCAN": 3.35, "HISS": 3.5, "r²SCAN": 1.68}, "direct_multiphonon_cross_section_at_300_K_cm²": {"HSE06": 2.3e-18, "DD-r²SCAN": 4.1e-19, "HISS": 5.5e-19, "r²SCAN": 3.9e-21}, "its_range_among_the_hybrids_in_decades": 0.7, "in_HSE06": {"coupling_eV_per_u½Å": 0.028, "coupling_taken_at": "Sn_Ga–v_In(-1)", "Sommerfeld_factor_at_300_K": 0.041, "coefficient_at_300_K_cm³_per_s": 5.3e-11, "cross_section_cm²": {"150 K": 3.8e-19, "450 K": 5.5e-18}, "its_activation_energy_near_300_K_eV": 0.06}}, "hole_capture": {"reaction": "Sn_Ga–v_In(-2) + h⁺ → Sn_Ga–v_In(-1)", "centre": "attractive", "energy_released_eV": {"HSE06": 1.22, "DD-r²SCAN": 1.9, "HISS": 1.81, "r²SCAN": 0.46}, "barrier_rests_on_an_extended_curve_in": "HSE06, DD-r²SCAN, HISS and r²SCAN", "barrier_on_the_curves_eV": {"HSE06": 0.01, "HISS": 0.07, "r²SCAN": 0.01}, "Marcus's_barrier_eV": {"HSE06": 0.0, "DD-r²SCAN": 0.09, "HISS": 0.05, "r²SCAN": 0.0}, "emitted_light_eV": {"DD-r²SCAN": 0.73, "HISS": 0.54, "r²SCAN": 0.11}, "its_width_at_0_K_eV": {"DD-r²SCAN": 0.48}, "absorbed_light_that_frees_the_carrier_eV": {"HSE06": 2.43, "DD-r²SCAN": 3.2, "HISS": 3.18, "r²SCAN": 0.86}, "doubts_on_the_cross_section": "A value over 2.1e-14 cm² passes what s-wave scattering allows at 300 K, so it only shows that the capture is very fast.", "direct_multiphonon_cross_section_at_300_K_cm²": {"HSE06": 1.8e-13, "DD-r²SCAN": 6.6e-15, "HISS": 4.1e-14, "r²SCAN": 4.5e-14}, "its_range_among_the_hybrids_in_decades": 1.4, "in_HSE06": {"coupling_eV_per_u½Å": 0.014, "coupling_taken_at": "Sn_Ga–v_In(-1)", "Sommerfeld_factor_at_300_K": 35.0, "coefficient_at_300_K_cm³_per_s": 1.5e-06, "cross_section_cm²": {"150 K": 3.6e-13, "450 K": 1.2e-13}, "its_activation_energy_near_300_K_eV": -0.03}}, "agreement_between_methods": {"the_level_lies": {"in the gap's lower half": "HSE06, DD-r²SCAN, HISS and r²SCAN"}, "the_lower_barrier_on_the_curves_is": {"the hole's": "HSE06, HISS and r²SCAN", "neither, within 0.05 eV or both too high": "DD-r²SCAN"}, "the_electron's_capture_is": {"inverted": "HSE06, DD-r²SCAN, HISS and r²SCAN"}, "the_hole's_capture_is": {"inverted": "HSE06, DD-r²SCAN, HISS and r²SCAN"}, "range_of_λ_among_the_hybrids_as_percent_of_its_mean": 16}, "atoms_in_HSE06": {"orbital_that_takes_the_carrier": "By Löwdin's projections at x = 0.5 and one k-point, which can make like atoms differ, it has 80% on O6 (mostly p), and 2% on the half of the atoms that is furthest from the defect.", "bonds_and_near_distances_that_change_most_Å_from_-1_to_-2": ["Zn1–O13 2.200 → 2.389", "O6–In1 2.228 → 2.055", "In2–O6 2.218 → 2.047", "Zn1–O6 2.018 → 1.887", "O8–O1 3.630 → 3.727", "O6–O10 3.679 → 3.766", "O6–O9 3.654 → 3.734", "O12–Ga2 2.172 → 2.091", "O11–Ga1 2.177 → 2.098"], "shortest_distances_between_a_vacancy's_neighbours_Å": ["O–O 3.05 → 3.09 (2.86 in the perfect crystal)", "O–O 3.12 → 3.16 (2.86 in the perfect crystal)", "O–O 3.14 → 3.15 (2.86 in the perfect crystal)", "O–O 3.14 → 3.15 (2.86 in the perfect crystal)", "O–O 3.19 → 3.24 (2.95 in the perfect crystal)", "O–O 3.26 → 3.30 (2.95 in the perfect crystal)"], "columns": "atom | place at x = 0, in Å from the defect's middle | move to x = 1, in Å | moments at x = 0 and 1, in μB | Bader charges likewise", "nearest_atoms": ["Sn1 | 0.01 0.95 -1.52 | 0.00 0.01 -0.01 | 0.00 0.00 | 2.51 2.50", "O1 | 0.03 1.15 0.42 | -0.02 0.05 -0.03 | 0.01 0.00 | -1.29 -1.30", "O2 | 1.70 1.93 -1.84 | 0.01 -0.01 -0.04 | 0.00 0.00 | -1.33 -1.33", "O3 | 0.06 -1.02 -1.77 | 0.00 0.00 0.00 | 0.00 0.00 | -1.31 -1.32", "O4 | -1.69 1.97 -1.78 | -0.01 0.00 -0.02 | 0.00 0.00 | -1.33 -1.33", "O5 | 0.04 0.98 -3.66 | 0.00 0.00 -0.01 | 0.00 0.00 | -1.34 -1.34", "O6 | 1.79 0.07 2.67 | 0.06 0.04 -0.04 | 0.87 0.00 | -0.73 -1.29", "O7 | -1.86 -2.01 0.44 | -0.01 0.00 0.00 | 0.00 0.00 | -1.29 -1.29", "O8 | 1.86 -1.99 0.32 | 0.04 -0.03 -0.03 | 0.01 0.00 | -1.31 -1.32", "O9 | -0.02 -3.10 2.74 | -0.01 -0.01 0.00 | 0.00 0.00 | -1.32 -1.32", "O10 | -1.89 0.11 2.76 | -0.02 0.00 0.01 | 0.00 0.00 | -1.32 -1.32", "In1 | 3.32 -0.98 1.44 | -0.08 0.05 0.09 | 0.01 0.00 | 1.98 1.98", "In2 | 1.65 1.96 1.51 | 0.01 -0.09 0.09 | 0.01 0.00 | 1.99 1.98", "Zn1 | 1.60 -0.02 4.67 | 0.03 0.02 -0.18 | 0.02 0.00 | 1.36 1.35", "O11 | 1.72 1.94 4.91 | 0.00 0.03 0.05 | 0.02 0.00 | -1.33 -1.34", "O12 | 3.36 -0.90 4.92 | 0.03 -0.01 0.05 | 0.02 0.00 | -1.33 -1.34", "O13 | 1.73 0.06 6.87 | 0.01 0.00 0.01 | 0.00 0.00 | -1.34 -1.35", "Ga1 | 1.70 1.95 7.08 | 0.00 0.00 -0.03 | 0.00 0.00 | 1.99 1.99", "Ga2 | 3.35 -0.90 7.09 | 0.00 0.00 -0.03 | 0.00 0.00 | 1.99 1.99"]}, "curves_in_HSE06": {"columns": "x | Q in u½Å | the cell's energy in eV above its own minimum, of Sn_Ga–v_In(-1) | of Sn_Ga–v_In(-2). Brackets mark a point that the curve leaves out, as one charge's electrons are changing their state there or before it, and a dash one that wasn't obtained.", "points": ["-1.92 | -5.60 | 2.604 | 6.341", "-1.40 | -4.08 | 1.395 | 4.590", "-0.90 | -2.63 | 0.591 | 3.070", "-0.43 | -1.24 | 0.135 | 1.833", "0.00 | 0.00 | 0.000 | 0.951", "0.25 | 0.73 | 0.048 | 0.552", "0.50 | 1.46 | 0.194 | 0.254", "0.75 | 2.19 | 0.429 | 0.066", "1.00 | 2.92 | (0.653) | 0.000", "1.37 | 3.99 | (0.872) | 0.156", "1.72 | 5.01 | – | 0.620", "2.05 | 6.00 | – | 1.422", "2.39 | 6.98 | – | 2.626"]}, "host_crystal": {"primitive_cell_Å": ["6.6346 0.0248 0.0275", "-1.6479 2.8543 0.0000", "1.6985 0.9806 8.6074"], "supercell_matrix": [[-2, -3, 1], [0, 3, -1], [-1, -3, -1]], "nearest_image_Å": 13.2, "means_over_directions_in_r²SCAN": {"optical_permittivity": 4.05, "static_permittivity": 11.9, "mean_longitudinal_optical_phonon_meV": 70}, "masses_of_one_band_and_valley_in_HSE06": {"electron": {"density_of_states": 0.25, "harmonic_mean": 0.25}, "hole": {"density_of_states": 2.1, "harmonic_mean": 1.7}}}, "notes_on_the_results": {"notes_with_values_in_HSE06_unless_they_name_another_method": ["The search for starts, in HSE06 or r²SCAN, met a state well under its own lowest Sn_Ga–v_In(-1), at this charge or another, in which the host had rearranged further or another defect had formed. That state wasn't taken as a start.", "The search for starts, in HSE06 or r²SCAN, met a state well under its own lowest Sn_Ga–v_In(-2), at this charge or another, in which the host had rearranged further or another defect had formed. That state wasn't taken as a start."]}, "run_times": ["HSE06 relaxation and search for lower electronic states in our DFT code, 3 runs (167 atoms): 23 to 65 s each on one H100.", "HSE06 in our DFT code: both charges' relaxations, the points of both curves, and the searches for lower electronic states (167 atoms): 266 s on one H100.", "HSE06 relaxation of the perfect supercell, and band edges in the primitive cell, in our DFT code (168 atoms): 20 s on one H200.", "HSE06 electron–phonon couplings with the band edges in our DFT code (167 atoms): 167 s on one H100.", "DD-r²SCAN in our DFT code: both charges' relaxations, the points of both curves, and the searches for lower electronic states (167 atoms): 323 s on one H100.", "DD-r²SCAN relaxation of the perfect supercell, and band edges in the primitive cell, in our DFT code (168 atoms): 27 s on one H200.", "HISS in our DFT code: both charges' relaxations, the points of both curves, and the searches for lower electronic states (167 atoms): 388 s on one H100.", "HISS relaxation of the perfect supercell, and band edges in the primitive cell, in our DFT code (168 atoms): 41 s on one H200.", "r²SCAN in our DFT code: both charges' relaxations, the points of both curves, and the searches for lower electronic states (167 atoms): 1,158 s on 32 vCPUs (AMD EPYC 9755).", "r²SCAN relaxation of the perfect supercell, and band edges in the primitive cell, in our DFT code (168 atoms): 18 s on 32 vCPUs (AMD EPYC)."]}